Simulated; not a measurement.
{"formula": "Zr6FeSi2", "space_group": "P-62m", "property": "magnetic ordering temperature, exchange couplings and magnons", "method": {"name": "r²SCAN linear response, with a classical Monte Carlo", "program": "The DFT code and UppASD 6.0.2"}, "notes": ["The spins are turned slightly, with all the electrons free to relax, and the energy is mapped on E = −Σ J e·e over pairs of unit vectors, so a positive J favours parallel spins.", "The Curie–Weiss temperature is much rougher than an ordering temperature, and can have the wrong sign where couplings compete.", "A coupling's neighbours are the number of such pairs that an atom of its first site has, on average.", "An element's sites are numbered as they come in the structure.", "The remaining notes are on the crystal's structure and ground state.", "r²SCAN puts the magnetic metals Cr, Fe and Co too low in energy beside many of their compounds, so one that has been made can seem unstable, most of all where that element is among its competing phases.", "r²SCAN can give a metal moments that are too large, or that the real one lacks, and can choose the wrong order."], "caution": "Some of these results are doubtful; see the notes after them.", "structure": {"cell": {"a": 7.453, "c": 3.649}, "sites": [["Zr", "3f", 0.4127, 0, 0], ["Zr", "3g", 0.7495, 0, 0.5], ["Fe", "1a", 0, 0, 0], ["Si", "2d", "1/3", "2/3", 0.5]], "relaxed_in": "r²SCAN", "starting_structure": "a calculated one from the Alexandria database"}, "values": {"curie_temperature_K": null, "mean_field_temperature_K": 280, "curie_weiss_temperature_K": 280, "model_keeps_the_order": true, "magnon_bandwidth_meV": 135, "mean_spins_with_what_they_induce_μB": {"Fe": 2.4}, "chief_couplings": [{"pair": "Fe–Fe", "distance_Å": 3.65, "neighbours": 2, "J_meV": 38.7}, {"pair": "Fe–Fe", "distance_Å": 7.3, "neighbours": 2, "J_meV": -5.6}, {"pair": "Fe–Fe", "distance_Å": 7.45, "neighbours": 6, "J_meV": 1.9}, {"pair": "Fe–Fe", "distance_Å": 8.3, "neighbours": 12, "J_meV": -0.5}, {"pair": "Fe–Fe", "distance_Å": 10.95, "neighbours": 2, "J_meV": -2.0}]}, "ground_state": {"method": "r²SCAN", "program": "dft", "energy_above_hull_meV_per_atom": 101, "magnetic_order": "ferromagnetic", "kind_of_order_is_decided_in_this_method": false}, "notes_on_the_results": {"notes": ["In this calculation it is a metal. The moment on Zr1 (0.15 μB) counts as induced, and not as a spin. Induced moments are by Hirshfeld's partitioning.", "All of one atom's couplings add up to: Fe +72.3 meV. The model fades them out between 12 and 24 Å, and each sum is of the faded ones, though the chief couplings are given whole.", "In the model this order is stable against every small turn, so no spiral, canting or other order lies lower.", "In a classical Monte Carlo (UppASD) it orders at 89 K, against 280 K in mean field. Its couplings of over a twentieth of the strongest join the spins only into chains. The Monte Carlo's figure then rests on what little holds the order together, and on the shape of the sample that was simulated, so it isn't given as a value. Whether and where the real crystal orders would also depend on quantum fluctuations and on the anisotropy, which is left out.", "The magnons are from linear spin-wave theory without anisotropy, and the stiffness D of ħω = Dq² is 52 meV Å², the geometric mean of three principal values that run from 18 to 430. That is an exchange stiffness A of 0.28 pJ/m. But the long waves depend too much on distant couplings for that to be given as a value. The higher magnons would be broadened by the electrons' spin flips.", "The response is on a k-mesh of 686 points, with a smearing of 0.1 eV.", "A metal's distant couplings converge slowly. In our test on 142 metals of up to 16 atoms, by the force theorem, a k-mesh 1.5 times as fine, with the couplings faded out by 36 Å, changed the mean-field temperature by a median 1%. It changed those stiffnesses and magnon speeds that we would give as values by a median 3%, and one in ten by over 14%, and it reversed the order's stability against small turns in 9 of the metals.", "The remaining notes are on the crystal's structure and ground state.", "The magnetic order is undecided, since the lowest states are too close to rank with confidence."]}, "run_times": {"this_property": ["r²SCAN single point (9 atoms, 128 k-points, spin-polarised, light settings): 16 s on 4 vCPUs (AMD EPYC).", "r²SCAN single point with exchange couplings (9 atoms, 686 k-points, spin-polarised): 6.4 min on 16 vCPUs (Intel Xeon).", "UppASD, classical Heisenberg Monte Carlo temperature scan with the model's ground state and spin waves (1 spin and 168 couplings per cell, supercells of some thousands of spins): 2.9 min on 2 vCPUs (AMD EPYC).", "Together these used 1.8 vCPU-hours."]}}